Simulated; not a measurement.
{"formula": "Sr3In2P4", "space_group": "Pnnm", "property": "large polarons", "method": {"name": "r²SCAN+rVV10, by Fröhlich's model and Feynman's solution of it, from the band masses, the Born charges and the vibrations at Γ, with the response to a field in r²SCAN", "program": "dft", "known_error": "In our tests on six simple semiconductors and halides, the electrons' coupling lay within 20% of the value that follows from measurements in five (listed by Devreese, arXiv:cond-mat/0004497) and was half of it in CuCl (whose measured phonon we took from memory), and holes, edges of d or f bands and compounds of Pb, Bi or Po weren't tested."}, "notes": ["Spin–orbit coupling is left out. Where an edge is made of the levels of In, other than s levels, it can change that carrier's mass severalfold, and the other values change with the mass.", "Masses are in electron masses, at the polar phonons' energy from each band edge, and α is the Fröhlich coupling. The model leaves out short-range forces, which can trap a carrier whatever its α."], "caution": "Some of these results are doubtful; see the notes after them.", "values": {"electron_frohlich_coupling": 0.493, "electron_polaron_binding_meV": 15, "electron_polaron_mass_m_e": 0.2, "hole_frohlich_coupling": 0.853, "hole_polaron_binding_meV": 26, "hole_polaron_mass_m_e": 0.5, "mean_longitudinal_polar_phonon_meV": 31}, "structure": {"cell": {"a": 6.849, "b": 16.289, "c": 4.297}, "sites": [["Sr", "2a", 0, 0, 0], ["Sr", "4g", 0.2883, 0.1985, 0], ["In", "4g", 0.1341, 0.4146, 0], ["P", "4g", 0.2388, 0.5676, 0], ["P", "4g", 0.2453, 0.8339, 0]], "relaxed_in": "r²SCAN+rVV10", "starting_structure": "a calculated one from the Materials Project"}, "ground_state": {"method": "r²SCAN+rVV10", "program": "dft", "energy_above_hull_meV_per_atom": 0, "magnetic_order": "none"}, "notes_on_the_results": {"notes": ["ε∞ is 8.45 and ε₀ is 15.7, and 1/ε∞ − 1/ε₀, as a mean over directions, is 0.0544. The longitudinal polar modes that screen most lie between 21 and 41 meV.", "Electrons, at Γ: the conductivity mass is 0.19, and α uses ⟨√m⟩² = 0.18. Summed over the polar modes, α is 0.49, and with a mean phonon of 31 meV the length √(ħ/2mω) is 26.1 Å. The polaron is bound by 15.5 meV, and its mass is 0.20.", "Holes, at Γ: the conductivity mass is 0.41, and α uses ⟨√m⟩² = 0.48. Summed over the polar modes, α is 0.85, and with a mean phonon of 30 meV the length √(ħ/2mω) is 16.2 Å. The polaron is bound by 26.1 meV, and its mass is 0.50. With the band's anisotropy, the coupling adds to the polaron's mass, to first order, as α = 1.15 would in a round band. By direction and band, the masses run from about 0.13 to 2.7 or more, so one mass stands for them only roughly.", "Each band within 0.12 eV of an edge is calculated out to 0.4 Å⁻¹ from it, and interpolated smoothly between the calculated directions. The conductivity mass is from the carriers' mean squared speed in those bands, by Boltzmann's weights. Their kT is set to two fifths of the phonons' energy, so that a parabolic band's current would be carried at that energy.", "For the coupling and the range of masses, a band is taken as a parabola in each direction, which understates α and the polaron's mass where it flattens further out. Where it doesn't reach the phonons' energy, the parabola is fitted where it comes nearest to that, and is rough. In the coupling, a split-off band counts by its Boltzmann factor at 300 K, or is left out if it's over 0.04 eV away and flat in some direction. A polaron's mass is the conductivity mass times the factor that Feynman's whole solution gives for the ellipsoid that best fits its band.", "With so narrow a calculated gap, ε∞ and a light band's mass can be far off, and the polarons' values with them.", "The remaining notes are on the crystal's structure and ground state.", "Learned potentials relaxed some other structures of this formula and put them higher, and DFT didn't calculate them, so one may still be lower.", "At its size, the gap in r²SCAN+rVV10 is typically 20 to 40% too narrow, by our tests, and can be under half the real one."]}, "run_times": {"this_property": ["r²SCAN+rVV10 finite-difference Γ-point phonons with their ground state (18 atoms, 48 k-points): 2.0 min on 16 vCPUs (AMD EPYC).", "r²SCAN DFPT permittivity and Born charges with their ground state (18 atoms, 48 k-points, 234-point k-mesh for the density and further k-points of its own for the field's response): 2.6 min on 16 vCPUs (AMD EPYC).", "r²SCAN+rVV10 single point with band energies (18 atoms, 48 k-points, bands at 56 k-points): 19 s on 16 vCPUs (Intel Xeon).", "r²SCAN+rVV10 single point with band energies (18 atoms, 48 k-points, bands at 169 k-points): 78 s on 4 vCPUs (Intel Xeon).", "Together these used 84 vCPU-minutes."]}}